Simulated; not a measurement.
{"formula": "K6H4S", "space_group": "Cmcm", "property": "spin–orbit splittings at the band edges", "method": {"name": "r²SCAN with spin–orbit coupling", "program": "dft", "known_error": "In our tests on 11 semiconductors with no atom heavier than tellurium, r²SCAN's split-off energies were typically 5% under the measured ones (in Carrier and Wei, arXiv:cond-mat/0403409), while its gaps are usually too narrow, and its spin splittings have had only one test against measurement (Sakano et al., arXiv:1205.3005)."}, "notes": ["The bands, and so the gap, were made self-consistent with spin–orbit coupling, with no atom moved.", "The crystal has an inversion, which with time reversal keeps every level twofold, so no band's spins are split.", "Coordinates of k are in the reciprocal axes of the conventional cell.", "The remaining notes are on the crystal's structure and ground state.", "The gap in r²SCAN+rVV10 is typically 20 to 30% too narrow, by our tests."], "values": {"r²SCAN_gap_without_the_coupling_eV": 2.87, "r²SCAN_gap_with_the_coupling_eV": 2.87, "valence_top_at": "zone-boundary point k = (0, 1, 0)", "conduction_bottom_at": "Γ", "valence_spin_splitting_meV": 0, "valence_spin_splitting_coefficient_α_eV_Å": 0, "conduction_spin_splitting_meV": 0, "conduction_spin_splitting_coefficient_α_eV_Å": 0}, "structure": {"cell": {"a": 4.215, "b": 13.028, "c": 19.986}, "sites": [["K", "4a", 0, 0, 0], ["K", "4c", 0, 0.1702, 0.25], ["K", "8f", 0, 0.2698, 0.5877], ["K", "8f", 0, 0.4483, 0.1606], ["H", "8f", 0, 0.0917, 0.1242], ["H", "8f", 0, 0.3618, 0.0391], ["S", "4c", 0, 0.8364, 0.25]], "relaxed_in": "r²SCAN+rVV10", "starting_structure": "a calculated one from the Alexandria database"}, "ground_state": {"method": "r²SCAN+rVV10", "program": "dft", "energy_above_hull_meV_per_atom": 34, "magnetic_order": "none"}, "notes_on_the_results": {"notes": ["Without the coupling, neither edge is a threefold level that lies clear of the other bands, so no split-off energy is given."]}, "run_times": {"this_property": ["r²SCAN single point (22 atoms, 24 k-points): 15 s on 4 vCPUs (Intel Xeon).", "r²SCAN single point (22 atoms, 96 k-points): 11 s on 16 vCPUs (Intel Xeon).", "r²SCAN single point with band energies (22 atoms, 24 k-points, bands at 38 k-points): 8 s on 16 vCPUs (Intel Xeon).", "r²SCAN single point with band energies (22 atoms, 24 k-points, bands at 8 k-points): 25 s on 4 vCPUs (Intel Xeon).", "r²SCAN+SOC single point with band energies (22 atoms, 24 k-points, with a search for the band edges over many further k-points): 22 s on 16 vCPUs (Intel Xeon).", "Together these used 14 vCPU-minutes."]}}